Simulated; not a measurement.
{"formula": "Sr2MgMoO6", "space_group": "I4/m", "property": "elastic stiffness", "method": {"name": "r²SCAN, from the stresses under small strains with the atoms relaxed, at 0 K", "program": "dft", "known_error": "In our tests of r²SCAN on semiconductors and insulators without moments, the bulk modulus was typically 6% from the measured one (167 crystals), and the shear modulus 4%, mostly too high (57)."}, "notes": ["The remaining notes are on the crystal's structure and ground state.", "A measured crystal that otherwise matches it is reported with a distortion to a lower symmetry, which the calculated one lacks.", "The gap in r²SCAN is typically 20 to 30% too narrow, by our tests."], "caution": "Some of these results are doubtful; see the notes after them.", "structure": {"cell": {"a": 5.559, "c": 7.959}, "sites": [["Sr", "4d", 0, 0.5, 0.25], ["Mg", "2a", 0, 0, 0], ["Mo", "2b", 0, 0, 0.5], ["O", "4e", 0, 0, 0.259], ["O", "8h", 0.2239, 0.2946, 0]], "relaxed_in": "r²SCAN", "starting_structure": "a measured one from the Crystallography Open Database"}, "values": {"bulk_modulus_GPa": null, "shear_modulus_GPa": null, "young_modulus_GPa": null, "poisson_ratio": null, "elastically_stable": null, "elastic_constants_GPa": null, "density_g_per_cm3": 5.29}, "ground_state": {"method": "r²SCAN", "program": "dft", "energy_above_hull_meV_per_atom": 0, "magnetic_order": "none"}, "notes_on_the_results": {"notes": ["Two cells with opposite strains lie on average 0.05 meV per atom lower than they would if their stress were linear in the strain, so the stresses give no reliable elastic constants. That happens where the structure is a shallow saddle at 0 K, so that a small strain of either sign tips its atoms off their places.", "A linear fit to the stresses all the same gives, in GPa, C₁₁ = 254, C₁₂ = 69.0, C₁₃ = 97.9, C₃₃ = 250, C₄₄ = 66.2, C₆₆ = 82.5, C₁₆ = −1.8 (atoms relaxed under strains of about 1%, x along a and y in the plane of a and b). Hill's mean of those gives a bulk modulus of 143 GPa and a shear modulus of 75.2 GPa. These numbers may be far off, and don't count as results.", "The remaining notes are on the crystal's structure and ground state.", "The crystal's relaxation began in space group P-1 with 10 atoms in the primitive cell, and ended within 0.03 Å of the higher symmetry of space group I4/m."]}, "run_times": {"this_property": ["r²SCAN relaxation in a fixed cell for the elastic constants, 13 runs (10 atoms, 210 k-points): from 9 s (1 step) to 27 s (6 steps) on 16 vCPUs (AMD EPYC), summing to 3.9 min."]}}